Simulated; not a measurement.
{"formula": "TiSe2", "space_group": "P-3m1", "property": "electric field gradients and quadrupole couplings", "method": {"name": "r²SCAN+rVV10", "program": "dft", "known_error": "In our tests on 74 crystals, 83 quadrupole couplings of various elements lay typically 10% from the measured ones, and within 25% four times in five, though small ones can be far off."}, "notes": ["The gradients are for atoms at rest. Vzz is the tensor's principal value of largest size. A coupling is the size of eQVzz/h, for the isotope's tabulated quadrupole moment Q (Stone, IAEA, INDC(NDS)-0833, 2021)."], "caution": "Some of these results are doubtful; see the notes after them.", "structure": {"cell": {"a": 3.543, "c": 6.083}, "sites": [["Ti", "1a", 0, 0, 0], ["Se", "2d", "1/3", "2/3", 0.2501]], "relaxed_in": "r²SCAN+rVV10", "starting_structure": "a measured one from the Crystallography Open Database"}, "values": {"sites": {"Ti": {"Vzz_1e21_V_per_m2": -2.25, "asymmetry": 0.0, "Vzz_axis": "along c", "isotope": "49Ti", "quadrupole_coupling_size_MHz": 13.4, "highest_NQR_line_MHz": 2.88}, "Se": {"Vzz_1e21_V_per_m2": -3.56, "asymmetry": 0.0}}}, "ground_state": {"method": "r²SCAN+rVV10", "program": "dft", "energy_above_hull_meV_per_atom": 0, "magnetic_order": "none"}, "notes_on_the_results": {"notes": ["At Se, a coarser mesh of k-points may change the gradient by up to a quarter, or by 0.04 × 10²¹ V/m² where it is small.", "The remaining notes are on the crystal's structure and ground state.", "Only estimates put some other structures of this formula higher, so one may still be lower. They rest on stored DFT results in the DFT code's r²SCAN, shifted by a fit to the scale of the DFT code's r²SCAN+rVV10. Only the shift depends on structures that a learned potential relaxed."]}, "run_times": {"this_property": ["r²SCAN+rVV10 single point with electric field gradients, 2 runs (3 atoms): 7 s (7,406 k-points) and 12 s (18,468 k-points) on 16 vCPUs (AMD EPYC)."]}}